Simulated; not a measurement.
{"series": "the step H in the O vacancy → the vacancy + H on a nearby anion, in a cell of charge +1, at the O vacancy of amorphous SiO₂ in a stack of orthorhombic HfO₂(100) on amorphous SiO₂, by its depth at interface 1, orthorhombic HfO₂(100) under amorphous SiO₂", "what_changes": "its depth, and with it the local bonds and strain, which differ from site to site", "about": "These values are gathered from the members' own records, and the series may have further members that aren't given here. A pair of members is compared in the methods that have both. The methods disagree on it if two put it in opposite orders, each by more than any stated margin, and it's otherwise too close to tell if one is within that margin. Signs are counted likewise. A percentage is null where the mean size is within the margin. Agreement between methods doesn't show that they're right.", "quantities": [{"quantity": "the barrier from the start, in eV", "methods_and_checks": ["Plane-wave PAW DFT, with waves that fade out about a cutoff of 510 eV and end at 561, the one k-point (¼, ¼, ¼) and 0.01 eV of Gaussian smearing. A learned potential proposed each route, and r²SCAN and HSE06 each relaxed its ends and its elastic band, unless a member's note says otherwise. The other hybrids are single points on HSE06's path, and the other functionals on r²SCAN's. Each member has its own lowest route, so the partner atoms can differ, as well as what the series changes. A route has a start and an end. Each is this route's own local minimum, with the reactants or the products side by side, and their lowest form can lie well under it. Against 10 measured activation energies of H₂'s reaction with dangling bonds and of the H's loss, with zero-point terms, HSE06 was 0.35 eV off on average (16% of their size). That missed our marks, but beat predicting no change between like cases. The others' mean misses were: HISS 0.36 eV (17%), r²SCAN 0.39 eV (18%). At the Si and Ge of a channel, its barriers counted from H₂ in the gas were on average 0.33 eV too low (21%), and its energies to free an H atom 0.48 eV too high (18%). Some of the measured barriers count from H₂ dissolved in the oxide, which could move that first error by 0.1 eV (6%) either way. Those are all in Si, SiGe, SiC or SiO₂, and no other material's, passivant's or step's energy was checked."], "members": [{"member": "at a depth of -0.3 Å (O233, which was bonded to two Hf and one Si)", "HSE06": 1.25, "HISS": 1.44, "r²SCAN": 1.27}, {"member": "at a depth of 0.6 Å (O145, which was bonded to one Hf and one Si)", "HSE06": 2.29, "HISS": 2.52, "r²SCAN": 2.39}], "agreement": {"margin": 0.05, "all methods": {"on_each_member's_sign": {"agree": 2, "disagree": 0}, "on_each_pair's_order": {"agree": 1, "disagree": 0}}, "HISS against HSE06": {"on_each_member's_sign": {"agree": 2, "disagree": 0}, "on_each_pair's_order": {"agree": 1, "disagree": 0}, "mean_difference": 0.21, "mean_absolute_difference_as_percent_of_the_mean_size": 11.9, "mean_absolute_difference_in_changes_between_members_as_percent_of_their_mean_size": 3.8}, "r²SCAN against HSE06": {"on_each_member's_sign": {"agree": 2, "disagree": 0}, "on_each_pair's_order": {"agree": 1, "disagree": 0}, "mean_difference": 0.06, "mean_absolute_difference_as_percent_of_the_mean_size": 3.4, "mean_absolute_difference_in_changes_between_members_as_percent_of_their_mean_size": 7.7}}}, {"quantity": "the reverse barrier, in eV", "methods_and_checks": ["Plane-wave PAW DFT, with waves that fade out about a cutoff of 510 eV and end at 561, the one k-point (¼, ¼, ¼) and 0.01 eV of Gaussian smearing. A learned potential proposed each route, and r²SCAN and HSE06 each relaxed its ends and its elastic band, unless a member's note says otherwise. The other hybrids are single points on HSE06's path, and the other functionals on r²SCAN's. Each member has its own lowest route, so the partner atoms can differ, as well as what the series changes. A route has a start and an end. Each is this route's own local minimum, with the reactants or the products side by side, and their lowest form can lie well under it. Against 10 measured activation energies of H₂'s reaction with dangling bonds and of the H's loss, with zero-point terms, HSE06 was 0.35 eV off on average (16% of their size). That missed our marks, but beat predicting no change between like cases. The others' mean misses were: HISS 0.36 eV (17%), r²SCAN 0.39 eV (18%). At the Si and Ge of a channel, its barriers counted from H₂ in the gas were on average 0.33 eV too low (21%), and its energies to free an H atom 0.48 eV too high (18%). Some of the measured barriers count from H₂ dissolved in the oxide, which could move that first error by 0.1 eV (6%) either way. Those are all in Si, SiGe, SiC or SiO₂, and no other material's, passivant's or step's energy was checked."], "members": [{"member": "at a depth of -0.3 Å (O233, which was bonded to two Hf and one Si)", "HSE06": 0.78, "HISS": 0.87, "r²SCAN": 0.68}, {"member": "at a depth of 0.6 Å (O145, which was bonded to one Hf and one Si)", "HSE06": 0.46, "HISS": 0.52, "r²SCAN": 0.44}], "agreement": {"margin": 0.05, "all methods": {"on_each_member's_sign": {"agree": 2, "disagree": 0}, "on_each_pair's_order": {"agree": 1, "disagree": 0}}, "HISS against HSE06": {"on_each_member's_sign": {"agree": 2, "disagree": 0}, "on_each_pair's_order": {"agree": 1, "disagree": 0}, "mean_difference": 0.075, "mean_absolute_difference_as_percent_of_the_mean_size": 12.1, "mean_absolute_difference_in_changes_between_members_as_percent_of_their_mean_size": 9.4}, "r²SCAN against HSE06": {"on_each_member's_sign": {"agree": 2, "disagree": 0}, "on_each_pair's_order": {"agree": 1, "disagree": 0}, "mean_difference": -0.06, "mean_absolute_difference_as_percent_of_the_mean_size": 9.7, "mean_absolute_difference_in_changes_between_members_as_percent_of_their_mean_size": 25.0}}}, {"quantity": "the reaction energy, in eV", "methods_and_checks": ["Plane-wave PAW DFT, with waves that fade out about a cutoff of 510 eV and end at 561, the one k-point (¼, ¼, ¼) and 0.01 eV of Gaussian smearing. A learned potential proposed each route, and r²SCAN and HSE06 each relaxed its ends and its elastic band, unless a member's note says otherwise. The other hybrids are single points on HSE06's path, and the other functionals on r²SCAN's. Each member has its own lowest route, so the partner atoms can differ, as well as what the series changes. A route has a start and an end. Each is this route's own local minimum, with the reactants or the products side by side, and their lowest form can lie well under it. Against 10 measured activation energies of H₂'s reaction with dangling bonds and of the H's loss, with zero-point terms, HSE06 was 0.35 eV off on average (16% of their size). That missed our marks, but beat predicting no change between like cases. The others' mean misses were: HISS 0.36 eV (17%), r²SCAN 0.39 eV (18%). At the Si and Ge of a channel, its barriers counted from H₂ in the gas were on average 0.33 eV too low (21%), and its energies to free an H atom 0.48 eV too high (18%). Some of the measured barriers count from H₂ dissolved in the oxide, which could move that first error by 0.1 eV (6%) either way. Those are all in Si, SiGe, SiC or SiO₂, and no other material's, passivant's or step's energy was checked."], "members": [{"member": "at a depth of -0.3 Å (O233, which was bonded to two Hf and one Si)", "HSE06": 0.47, "HISS": 0.57, "r²SCAN": 0.59}, {"member": "at a depth of 0.6 Å (O145, which was bonded to one Hf and one Si)", "HSE06": 1.83, "HISS": 2.0, "r²SCAN": 1.95}], "agreement": {"margin": 0.05, "all methods": {"on_each_member's_sign": {"agree": 2, "disagree": 0}, "on_each_pair's_order": {"agree": 1, "disagree": 0}}, "HISS against HSE06": {"on_each_member's_sign": {"agree": 2, "disagree": 0}, "on_each_pair's_order": {"agree": 1, "disagree": 0}, "mean_difference": 0.135, "mean_absolute_difference_as_percent_of_the_mean_size": 11.7, "mean_absolute_difference_in_changes_between_members_as_percent_of_their_mean_size": 5.1}, "r²SCAN against HSE06": {"on_each_member's_sign": {"agree": 2, "disagree": 0}, "on_each_pair's_order": {"agree": 1, "disagree": 0}, "mean_difference": 0.12, "mean_absolute_difference_as_percent_of_the_mean_size": 10.4, "mean_absolute_difference_in_changes_between_members_as_percent_of_their_mean_size": 0.0}}}]}